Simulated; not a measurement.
{"formula": "C11H15N3O7", "space_group": "P-1", "property": "relaxed structure and formation energy", "method": {"name": "r²SCAN+rVV10", "program": "dft", "known_error": "On molecular and organic crystals with hydrogen in our tests, none with a Hubbard U, it put 14 formation energies 0.1 eV per atom below their measured enthalpies, and made volumes 5% too small, on average. Its competing phases and elements may have used any of our builds. Put on one zero, their energies agreed within 0.13 meV per atom in nine of ten, but about one magnetic run in fifty ended in another state."}, "notes": ["The hull is built from a list of measured and predicted phases of these elements, in the same method. Most of those were relaxed by a learned potential and then loosely by DFT, which in a few left the potential's cell as it was.", "The formation energy leaves out zero-point energy, which matters with so much hydrogen, and in our tests those of compounds rich in N–H bonds lay 0.06 to 0.19 eV per atom below their measured enthalpies.", "The cohesive energy is relative to free atoms, and not to free molecules.", "An organic compound can lie far above the hull and still keep, since its bonds change only over high barriers.", "The groups are judged by their atoms' distances, and leave out bonds to metals.", "A label such as C1 counts that element's sites, in the structure's order.", "The formation energy is relative to graphite, H₂ molecules, O₂ molecules and N₂ molecules.", "Our list of phases has no other structure of this formula, so none was compared.", "In a crystal of molecules, the gap in r²SCAN+rVV10 was typically 35 to 45% narrower than by G₀W₀ in our tests."], "structure": {"cell": {"a": 7.119, "b": 9.856, "c": 10.608, "alpha": 66.45, "beta": 79.69, "gamma": 72.02}, "sites": [["C", "2i", 0.0277, 0.2996, -0.0025], ["C", "2i", 0.1134, 0.851, 0.3356], ["C", "2i", 0.1748, 0.7281, 0.9846], ["C", "2i", 0.1797, 0.578, 0.3778], ["C", "2i", 0.1837, 0.6879, 0.4256], ["C", "2i", 0.2446, 0.423, 0.4581], ["C", "2i", 0.2532, 0.6483, 0.5593], ["C", "2i", 0.3132, 0.3765, 0.587], ["C", "2i", 0.3157, 0.4851, 0.6375], ["C", "2i", 0.4186, 0.8495, 0.8054], ["C", "2i", 0.4306, 0.9639, 0.8631], ["H", "2i", 0.0398, 0.3549, 0.0656], ["H", "2i", 0.0517, 0.3757, 0.8916], ["H", "2i", 0.1448, 0.1927, 0.0179], ["H", "2i", 0.126, 0.6133, 0.2774], ["H", "2i", 0.112, 0.922, 0.8088], ["H", "2i", 0.1821, 0.8979, 0.4743], ["H", "2i", 0.1812, 0.7936, 0.0448], ["H", "2i", 0.2125, 0.761, 0.7758], ["H", "2i", 0.2916, 0.6213, 0.0142], ["H", "2i", 0.3103, 0.0683, 0.8295], ["H", "2i", 0.3641, 0.2559, 0.6481], ["H", "2i", 0.4247, 0.9171, 0.9752], ["H", "2i", 0.4417, 0.8927, 0.6934], ["H", "2i", 0.4294, 0.0055, 0.1743], ["H", "2i", 0.4727, 0.2603, 0.153], ["O", "2i", 0.044, 0.8896, 0.2246], ["O", "2i", 0.1272, 0.9549, 0.3793], ["O", "2i", 0.1726, 0.3533, 0.2939], ["O", "2i", 0.2615, 0.7512, 0.5987], ["O", "2i", 0.2822, 0.1729, 0.4854], ["O", "2i", 0.3674, 0.5155, 0.8323], ["O", "2i", 0.4835, 0.2911, 0.8192], ["N", "2i", 0.2197, 0.8179, 0.8372], ["N", "2i", 0.2335, 0.3086, 0.4092], ["N", "2i", 0.3935, 0.4274, 0.7712]], "relaxed_in": "r²SCAN+rVV10", "before_relaxation": {"source": "a measured one from the Crystallography Open Database", "space_group": "P-1", "cell": {"a": 7.329, "b": 10.168, "c": 10.66, "alpha": 67.13, "beta": 80.66, "gamma": 71.7}, "sites": [["C", "2i", 0.0211, 0.2871, 0.0194], ["C", "2i", 0.1084, 0.8465, 0.3386], ["C", "2i", 0.171, 0.7367, 0.9728], ["C", "2i", 0.1783, 0.5816, 0.378], ["C", "2i", 0.181, 0.6882, 0.4264], ["C", "2i", 0.2434, 0.4332, 0.4555], ["C", "2i", 0.2498, 0.6491, 0.559], ["C", "2i", 0.3106, 0.3875, 0.5835], ["C", "2i", 0.3125, 0.4925, 0.634], ["C", "2i", 0.4149, 0.8543, 0.8096], ["C", "2i", 0.4242, 0.9638, 0.8633], ["H", "2i", 0.0199, 0.3391, 0.0802], ["H", "2i", 0.0515, 0.347, 0.9255], ["H", "2i", 0.1187, 0.1909, 0.0472], ["H", "2i", 0.1312, 0.6106, 0.2906], ["H", "2i", 0.131, 0.915, 0.805], ["H", "2i", 0.165, 0.88, 0.484], ["H", "2i", 0.1696, 0.7891, 0.0344], ["H", "2i", 0.219, 0.777, 0.776], ["H", "2i", 0.2688, 0.6393, 0.0038], ["H", "2i", 0.3229, 0.056, 0.8248], ["H", "2i", 0.355, 0.2847, 0.6362], ["H", "2i", 0.4057, 0.9252, 0.9628], ["H", "2i", 0.448, 0.8894, 0.7105], ["H", "2i", 0.4498, 0.0163, 0.1617], ["H", "2i", 0.4873, 0.2401, 0.1469], ["O", "2i", 0.0412, 0.8841, 0.2288], ["O", "2i", 0.1164, 0.9461, 0.385], ["O", "2i", 0.1793, 0.3646, 0.2899], ["O", "2i", 0.2532, 0.7496, 0.6006], ["O", "2i", 0.2856, 0.1906, 0.478], ["O", "2i", 0.3861, 0.5199, 0.8236], ["O", "2i", 0.4596, 0.3028, 0.8219], ["N", "2i", 0.2236, 0.8251, 0.832], ["N", "2i", 0.2367, 0.3212, 0.4042], ["N", "2i", 0.3898, 0.4352, 0.7683]]}}, "values": {"formation_energy_eV_per_atom": -0.32, "energy_above_hull_meV_per_atom": 352, "cohesive_energy_eV_per_atom": 4.6, "band_gap_eV": 2.38, "gap_is_direct": false, "least_direct_gap_eV": 2.42, "density_g_per_cm3": 1.54, "volume_Å3_per_atom": 9.0, "magnetic_order": "none", "covalent_groups_of_non_metals_per_formula_unit": {"C4H12N": 1, "C7H3N2O7": 1}, "dimensions_of_bonding": 0, "is_polar": false, "nearest_neighbours_Å": {"H–O": 1.02, "H–N": 1.03, "C–H": 1.08, "C–O": 1.23, "O–N": 1.23, "C–C": 1.38}, "neighbours": {"C1 and C11": "3 H at 1.09 Å and 1 C at 1.51 Å", "C2": "2 O at 1.23 and 1.32 Å (121° apart) and 1 C at 1.48 Å", "C3 and C10": "2 H at 1.09 Å (108 to 109° apart), 1 N at 1.49 Å and 1 C at 1.51 Å (N–C–C 110 to 112°)", "C4 and C8": "1 H at 1.08 Å and 2 C at 1.38 to 1.39 Å (C–C–C 120°)", "C5": "3 C (1 at 1.38, 1 at 1.45 and 1 at 1.48 Å)", "C6 and C9": "2 C at 1.38 to 1.45 Å and 1 N at 1.44 Å", "C7": "1 O at 1.26 Å and 2 C at 1.45 Å", "H1, H2, H3, H4, H7, H9, H10, H11, H12, H13, H14 and H15": "1 C at 1.08 to 1.09 Å", "H5 and H8": "1 N at 1.03 to 1.04 Å, facing 1 O at 1.77 to 1.88 Å (N–H···O 147 to 169°)", "H6": "1 O at 1.02 Å, facing 1 O at 1.55 Å (O–H···O 153°)", "O1 and O4": "1 C at 1.23 to 1.26 Å", "O2": "1 H at 1.02 Å and 1 C at 1.32 Å", "O3, O5, O6 and O7": "1 N at 1.23 Å", "N1": "2 H at 1.03 and 1.04 Å (108° apart) and 2 C at 1.49 Å (C–N–C 115°)", "N2 and N3": "2 O at 1.23 Å (123 to 124° apart) and 1 C at 1.44 Å"}, "lowest_mixture_of_other_formulas": [{"formula": "(NH4)4(CO3)(HCO3)2·H2O", "space_group": "Fmm2", "share_of_atoms": 0.514, "formation_energy_eV_per_atom": -0.915, "structure_is_from": "the Materials Project"}, {"formula": "C", "share_of_atoms": 0.25}, {"formula": "(NH4)2CO3·H2O", "space_group": "Pnma", "share_of_atoms": 0.236, "formation_energy_eV_per_atom": -0.855, "structure_is_from": "OQMD"}], "energy_above_that_mixture_meV_per_atom": 352}, "measured": ["Measured at 130 K: a = 7.329 Å, b = 10.168 Å, c = 10.660 Å, α = 67.13°, β = 80.66° and γ = 71.70° (Acta Crystallographica E, 2005; COD 2205879). The relaxed volume is 6.7% smaller. In the measured cell, the relaxed fractional coordinates put every atom but H within 0.23 Å of its measured place, and every H within 0.37 Å. A measured place of H is often rough, above all where it was found with X-rays, which hardly see H and put it too near the atom that it is bonded to."], "notes_on_the_results": {"notes": ["DFT reaches this structure both by itself and after a learned potential has taken the relaxation's first steps. No distortion of lower symmetry was looked for, except any that an order of spins or orbitals brings, so the crystal may be unstable against one.", "Its volume ends 7% smaller than in the measured structure from which it began. The calculation leaves out thermal and zero-point expansion.", "The strongest bonds, judged by their lengths, form separate C₇H₃O₇N₂ and C₄H₁₂N groups, and the shortest contact between those is H–O at 1.77 Å. Between atoms other than H it is O–N at 2.80 Å.", "No moments survive from a start with parallel spins.", "The band gap is indirect, from the zone-boundary point k = (0, 0.5, 0.5) to the zone-boundary point k = (0.5, 0.5, 0.5). The least direct gap lies at the zone-boundary point k = (0.5, 0.5, 0.5). Here k is in the reciprocal axes of the conventional cell."]}, "run_times": {"relaxation_and_ground_state": ["The learned potential PET-MAD, first guess at the structure, which DFT may not use (72 atoms): 70 s on 4 vCPUs (Intel Xeon).", "r²SCAN+rVV10 single point, 2 runs (72 atoms, 18 k-points, spin-polarised): 14 s each on 16 vCPUs (AMD EPYC).", "r²SCAN+rVV10 relaxation, 5 runs (72 atoms): from 7 s (18 k-points, 2 steps) to 68 s (18 k-points, 16 steps) on 16 vCPUs, summing to 2.5 min.", "r²SCAN+rVV10 single point with band energies, 2 runs (72 atoms, 18 k-points): 14 s (bands at 44 k-points) and 29 s (bands at 77 k-points) on 16 vCPUs (AMD EPYC).", "Together these used 64 vCPU-minutes."]}}